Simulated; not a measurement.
{"formula": "Mg2TaN3", "space_group": "C2/c", "property": "Seebeck coefficient against doping and temperature", "of": {"carriers": "holes"}, "method": {"name": "Boltzmann equation at a constant relaxation time, on HSE06's bands with spin–orbit coupling, as our own script fitted them to its levels and r²SCAN's", "program": "The DFT code and BoltzTraP2 26.3.1", "known_error": "In our only tests with gaps over 1 eV in r²SCAN, on three oxides and TiCoSb, whose gaps reach 2.2 eV, it fell short of all 14 measured coefficients, typically by a third."}, "notes": ["BoltzTraP2 interpolated the bands from 396 k-points that symmetry leaves distinct, and misses further points near the edges by about 1 meV.", "Each mass is that of one parabolic band with as many holes and the same conductivity or Seebeck coefficient.", "The values without an axis are for grains of all orientations side by side. In so low a symmetry the axes are the conductivity's principal ones, which are found anew at each doping and temperature.", "While one sign of carrier conducts, the coefficient depends on how the relaxation time changes with energy, and not on its length. The second set of values has scattering in proportion to the density of states, which in doped crystals missed measurements by more, nearly always falling short, and sometimes had the wrong sign.", "Doping only moves the Fermi level in the static crystal's bands, which is crude at 10²¹ per cm³. Phonon drag and polarons are left out, and whether the crystal can be so doped or so heated isn't calculated.", "The remaining notes are on the crystal's structure and ground state.", "The gap in r²SCAN is typically 20 to 30% too narrow, by our tests."], "caution": "Some of these results are doubtful; see the notes after them.", "values": {"net_doping_per_cm3": [1e+18, 1e+19, 1e+20, 1e+21], "seebeck_coefficient_microvolt_per_K": {"300 K": [442, 249, 91, 27], "600 K": [536, 339, 158, 67], "900 K": [601, 404, 218, 108]}, "seebeck_coefficient_with_scattering_by_density_of_states_microvolt_per_K": {"300 K": [388, 199, 55, -20], "600 K": [478, 282, 105, -21], "900 K": [531, 334, 146, -3]}, "seebeck_coefficient_by_axis_microvolt_per_K": {"best conducting": {"300 K": [442, 249, 91, 31], "600 K": [537, 340, 160, 76], "900 K": [604, 408, 223, 119]}, "second": {"300 K": [443, 250, 92, 20], "600 K": [536, 340, 159, 51], "900 K": [598, 400, 213, 85]}, "third": {"300 K": [441, 247, 88, 22], "600 K": [531, 334, 153, 63], "900 K": [593, 396, 210, 102]}}, "conductivity_over_relaxation_time_1e18_per_ohm_m_s": {"300 K": [0.045, 0.44, 4.1, 25], "600 K": [0.041, 0.41, 3.8, 24], "900 K": [0.036, 0.35, 3.3, 22]}, "conductivity_over_relaxation_time_by_axis_1e18_per_ohm_m_s": {"best conducting": {"300 K": [0.073, 0.73, 6.8, 44], "600 K": [0.067, 0.67, 6.3, 42], "900 K": [0.059, 0.59, 5.6, 38]}, "second": {"300 K": [0.038, 0.38, 3.5, 21], "600 K": [0.035, 0.35, 3.3, 19], "900 K": [0.03, 0.3, 2.8, 17]}, "third": {"300 K": [0.023, 0.23, 2.1, 10], "600 K": [0.02, 0.2, 1.9, 10], "900 K": [0.017, 0.17, 1.6, 9.4]}}, "fermi_level_below_the_valence_band_top_eV": {"300 K": [-0.07, 0.0, 0.11, 0.4], "600 K": [-0.19, -0.07, 0.08, 0.37], "900 K": [-0.35, -0.17, 0.03, 0.32]}, "conductivity_mass_in_electron_masses": {"300 K": [0.63, 0.64, 0.68, 1.1], "600 K": [0.69, 0.69, 0.74, 1.2], "900 K": [0.79, 0.8, 0.84, 1.3]}, "seebeck_mass_in_electron_masses": {"300 K": [0.67, 0.67, 0.69, 0.89], "600 K": [0.69, 0.7, 0.71, 1.1], "900 K": [0.77, 0.77, 0.8, 1.3]}, "highest_power_factor_over_relaxation_time_1e10_W_per_m_K2_s": {"300 K": 3.7, "600 K": 11, "900 K": 25}, "doping_at_that_power_factor_per_cm3": {"300 K": 5e+19, "600 K": 1e+21, "900 K": 1e+21}, "seebeck_coefficient_at_that_power_factor_microvolt_per_K": {"300 K": 135, "600 K": 67, "900 K": 108}, "with_a_coefficient_of_at_least_100_microvolt_per_K": {"highest_power_factor_over_relaxation_time_1e10_W_per_m_K2_s": {"600 K": 9.7}, "doping_at_that_power_factor_per_cm3": {"600 K": 1e+20}, "seebeck_coefficient_at_that_power_factor_microvolt_per_K": {"600 K": 141}}, "gap_of_these_bands_eV": 2.66}, "structure": {"cell": {"a": 9.463, "b": 6.16, "c": 5.681, "beta": 117.45}, "sites": [["Mg", "8f", 0.1642, 0.08, 0.0759], ["Ta", "4e", 0, 0.4109, 0.25], ["N", "4e", 0, 0.0994, 0.25], ["N", "8f", 0.156, 0.431, 0.0748]], "relaxed_in": "r²SCAN", "starting_structure": "a guess, made by putting other elements into another crystal's structure, and relaxing or resizing it with learned potentials"}, "ground_state": {"method": "r²SCAN", "program": "dft", "energy_above_hull_meV_per_atom": 0, "magnetic_order": "none"}, "notes_on_the_results": {"notes": ["The bands are r²SCAN's, corrected by a fit to HSE06's own levels at 49 k-points. Near the edges the fit misses a point that is left out of it by about 1 meV, on average.", "The bands have a gap of 2.66 eV, against a gap of 2.00 eV in r²SCAN with spin–orbit coupling.", "Within 0.3 eV of their top, the valence bands have maxima at Γ (one valley).", "The highest power factor is sought among the dopings of 10¹⁷ to 10²¹ per cm³ that give the coefficient the carriers' own sign, and leave the Fermi level within 0.5 eV of the gap. At 600 and 900 K it is still rising at one of those limits. At 600 K its coefficient is under 100 μV/K in size, so the carriers' own conduction of heat would leave a poor thermoelectric."]}, "run_times": {"this_property": ["r²SCAN+SOC single point with band energies, 8 runs (12 atoms, 60 k-points): from 6 s (bands at 10 k-points) to 17 s (bands at 90 k-points) on 16 vCPUs (AMD EPYC), summing to 1.7 min.", "Gaussian-process model of a hybrid's correction to the bands, 3 runs: 1 to 2 s each on 4 vCPUs (AMD EPYC), summing to 5 s.", "HSE06+SOC single point with band energies, 2 runs (12 atoms, 3×3×3 k-mesh, light settings): 61 s (bands at 17 k-points) and 65 s (bands at 22 k-points) on 16 vCPUs (AMD EPYC).", "BoltzTraP2, band interpolation and Boltzmann transport (12 atoms, 6 bands, 396 irreducible k-points): 8 s on 4 vCPUs (AMD EPYC).", "BoltzTraP2, band interpolation and search for valleys (12 atoms, 6 bands, 396 irreducible k-points): 5 s on 4 vCPUs (AMD EPYC).", "Together these used 62 vCPU-minutes."]}}